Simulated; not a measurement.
{"property": "core-level binding energies and their shifts (XPS)", "surface": "bare Rh(111)", "species": "What this step leaves on the surface.", "step": "Dissociative adsorption, on bare Rh(111): H₂O dissociates at a bond to H", "equation": "H₂O → OH* + H*", "notation": "A star marks what is bound to the surface.", "molecules": ["H₂O, water"], "structure_from": "r²SCAN+rVV10 in our DFT code relaxed it, after a search with a learned potential. In that functional the step's energy is -0.77 eV, where a negative one is downhill. That doesn't show that the step occurs, and the product may have lower forms.", "series": ["Core levels after a step on several surfaces: H₂O dissociates at a bond to H, changing the surface", "Core levels after a step on bare Rh(111): HY dissociates at a bond to H, changing the molecule HY"], "slab": "The slab was cut from the bulk crystal, with 4 atomic layers. The lowest 2 are held at the bulk's places. Here its cell has 64 Rh, O and 2 H in all, on 0.99 nm², which makes 1.01 of the added species per nm².", "definition": "A binding energy is the energy that takes one electron out of that atom's core shell, with the other electrons relaxed and the nuclei held, as in the main line of an X-ray photoelectron spectrum (XPS). It counts from the Fermi level. For a shift from a gas, the clean face's work function is added. A shift is this line less the other, so that a positive one is a higher binding energy. Its initial-state part is the change in the depth of the shell's Kohn–Sham level without a hole, and its final-state part is the rest, which is negative where the hole is better screened. Satellites, multiplets and vibrations are left out.", "method": "Plane-wave PAW DFT in VASP 6.6.1, in r²SCAN, RPBE and PBEsol, all on that one structure, with a cutoff of 450 eV, real-space projectors, Gaussian smearing of 0.15 eV, a Γ-centred 3×3 mesh, and the Coulomb kernel cut off across the vacuum. The PAW files are Rh, O and H. Each energy is the difference of two self-consistent total energies, with and without the hole (ΔSCF). The hole is spherical and has no spin, and the rest of the core is frozen. The runs have no spin. The electron goes to the Fermi level. Our own classical correction, for a charge and its mirror image with the calculated dipole, takes out the repulsion of the hole's periodic images. Charges are Bader's, from critic2, and count the hole's own. They're only a rough guide to a shift, since a hole makes its atom's basin swell, and the border between two atoms of one element moves easily. So a species' gain of Bader electrons overstates what the hole draws from the slab, most of all where its atom is bonded to the surface. A bond here is a distance within about 0.4 Å of the sum of two covalent radii.", "scale": "The calculation gives only differences, so each functional is made to match one measured line of each element, which no shift depends on: O 1s at 539.9 eV in H2O gas (as given by Ozaki et al., 2016); Rh 3d5/2 at 307.2 eV from the Fermi level in rhodium (as given by the X-Ray Data Booklet).", "known_errors": "Our lab check was on faces of metals, clean and with atoms or small molecules. r²SCAN missed 19 measured shifts of the substrate's own top atoms by 0.07 eV on average, or 20% of their mean size (RPBE by 0.06 eV and PBEsol by 0.06 eV), and by 0.1 at most, and had the right sign in 15 of the 15 of 0.2 eV or more. It missed 34 binding energies by 0.20 eV on average, or 0.05% (RPBE by 0.26 eV and PBEsol by 0.27 eV), and by 0.7 at most. In a change of those from one species or surface to another it missed by 0.29 eV, or 23% of the changes' mean size. That met our own marks. On the molecules by which we chose the PAW files, r²SCAN's shifts differed on average from those of all-electron PySCF, whose whole core relaxes, by 0.03 eV for O (2%; 8 molecules; 0.05 eV in the final-state part alone). No all-electron calculation has tested the frozen core of Rh. In tests on Al, Cu or Ru, a line moved by 0.02 eV on average and 0.07 at most with the holes twice as far apart, at the same coverage (6 holes, in PBEsol); by 0.01 eV on average and 0.02 at most with a finer k-mesh (6 holes, in PBEsol); by 0.04 eV on average and 0.14 at most with a cutoff of 600 eV and exact projectors (6 holes, in r²SCAN). At the top of a tall species the holes' distance moved one by 0.11 eV. No thicker slab of a metal was tested. No shift of a surface species from a free molecule was checked against measurements, and such a one also has the error of the face's vacuum level. The lines are for this coverage, and include the field of the species in the other cells. In three PBEsol tests outside metals, a quarter of the coverage moved a line by 0.14 to 0.37 eV, or 14 to 27% of the species' change to the vacuum level. A line also depends on its structure: bonds 0.02 Å shorter moved one molecule's Hf 4f by 0.22 eV.", "substrate": {"about": "Its own lines are of a hole in a supercell of 64 atoms of the bulk crystal, at the slab's calculated lattice. The scales' crystals have lattices of their own, so even a pure metal's line can differ a little from the one that sets its scale.", "binding_energy_eV": {"Rh 3d5/2": {"r²SCAN": 307.22, "RPBE": 307.22, "PBEsol": 307.22}}, "clean_face's_work_function_eV": {"r²SCAN": 5.14, "RPBE": 4.97, "PBEsol": 5.29}, "work_function_with_the_species_in_r²SCAN_eV": 4.75}, "lines": [{"line": "O 1s", "atom": "O1", "which_is": "O in OH, bonded to H, and to 3 Rh of the surface", "atoms_like_it_with_itself": 1, "bond_lengths_ang": {"H": [0.96], "surface Rh": [2.14, 2.14, 2.14]}, "height_over_the_clean_face's_outermost_heavy_atom_ang": 1.5, "binding_energy_eV": {"r²SCAN": 531.2, "RPBE": 531.24, "PBEsol": 531.39}, "shifts": [{"from": "free H2O's O bonded to 2 H", "eV": {"r²SCAN": -3.57, "RPBE": -3.69, "PBEsol": -3.23}, "initial-state_part_in_r²SCAN_eV": 1.83, "final-state_part_in_r²SCAN_eV": -5.4}], "in_r²SCAN": {"bader_charge_without_and_with_the_hole_e": [-1.15, null], "species'_gain_of_bader_electrons_with_the_hole": 0.53, "correction_for_the_hole's_images_already_included_eV": -0.01}}, {"line": "Rh 3d5/2", "atom": "Rh2", "which_is": "surface Rh bonded to 9 Rh, and to O of the species", "atoms_like_it_with_itself": 3, "bond_lengths_ang": {"Rh": "2.61 to 2.75", "species O": [2.14]}, "height_over_the_clean_face's_outermost_heavy_atom_ang": 0.0, "binding_energy_eV": {"r²SCAN": 306.93, "RPBE": 306.92, "PBEsol": 306.93}, "shifts": [{"from": "the substrate's own line", "eV": {"r²SCAN": -0.29, "RPBE": -0.3, "PBEsol": -0.29}, "initial-state_part_in_r²SCAN_eV": -0.33, "final-state_part_in_r²SCAN_eV": 0.04}], "in_r²SCAN": {"bader_charge_without_and_with_the_hole_e": [0.12, 0.0], "correction_for_the_hole's_images_already_included_eV": 0.0}}, {"line": "Rh 3d5/2", "atom": "Rh3", "which_is": "surface Rh bonded to H and 9 Rh", "atoms_like_it_with_itself": 3, "bond_lengths_ang": {"H": [1.85], "Rh": "2.63 to 2.73"}, "height_over_the_clean_face's_outermost_heavy_atom_ang": 0.0, "binding_energy_eV": {"r²SCAN": 306.82, "RPBE": 306.81, "PBEsol": 306.8}, "shifts": [{"from": "the substrate's own line", "eV": {"r²SCAN": -0.4, "RPBE": -0.41, "PBEsol": -0.41}, "initial-state_part_in_r²SCAN_eV": -0.45, "final-state_part_in_r²SCAN_eV": 0.05}], "in_r²SCAN": {"bader_charge_without_and_with_the_hole_e": [0.0, -0.12], "range_of_the_like_atoms'_initial-state_shifts_from_this_one_eV": [-0.1, 0.0], "correction_for_the_hole's_images_already_included_eV": 0.0}}], "agreement_of_the_functionals": {"shifts_whose_sign_they_agree_on": 3, "shifts_whose_sign_they_disagree_on": 0, "their_mean_span": "0.16 eV, or 12% of the shifts' mean size"}, "clean_face's_top_atoms'_binding_energies_in_r²SCAN_eV": ["Rh bonded to 9 Rh, 0.0 Å deep: 306.79", "Rh bonded to 12 Rh, 2.2 Å deep: 307.41"], "structure": {"about": "In Å, with z along the outward normal. The atoms with lines are numbered, and the rest of the species and the slab's nearest atoms follow.", "cell_ang": [[10.714, 0.0, 0.0], [-5.357, 9.279, 0.0], [0.0, 0.0, 19.0]], "atoms": ["O1 0.00 0.00 0.00", "Rh2 -1.37 0.79 -1.44", "Rh3 -5.33 -1.53 -1.44", "H 0.00 0.00 0.96", "H -6.69 -2.33 -0.47", "Rh 0.00 -1.59 -1.44", "Rh 1.38 0.79 -1.44", "Rh -2.65 1.53 -3.59", "Rh -2.70 -1.57 -1.47", "Rh -2.69 3.10 -1.47", "Rh -4.03 0.78 -1.47", "Rh -4.02 -0.78 -3.62", "Rh -5.36 -3.09 -3.62", "Rh -6.69 -0.78 -3.62", "Rh -4.00 -3.88 -1.46", "Rh -6.68 0.79 -1.46", "Rh -1.34 -0.77 -3.64", "Rh 0.00 1.55 -3.64", "Rh -8.03 -1.55 -1.45", "Rh 0.01 3.12 -1.47", "Rh -6.70 -3.90 -1.44"]}, "run_times": ["the ground state of a slab in VASP, in PBEsol and then RPBE and then r²SCAN (67 atoms): 4,865 s on 16 vCPUs (AMD EPYC).", "a core hole of a slab in VASP, in PBEsol and then RPBE and then r²SCAN, 3 runs (67 atoms): 1,920 to 1,995 s each on 16 vCPUs (AMD EPYC, Intel Xeon)."]}